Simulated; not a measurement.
{"formula": "CoNi2ZnN", "space_group": "P4/mmm", "property": "Bader charges", "method": {"name": "r²SCAN, with Bader's analysis of the density", "program": "our DFT code", "known_error": "In our tests on over 100 crystals, our DFT code's and VASP's mean charges of an element differed by 0.01 e in the median, and by about 0.3 e at most, in perchlorates, where our DFT code's match a calculation with all the electrons."}, "notes": ["A Bader charge is not an oxidation state: in a salt it's usually smaller, and in an alloy it also counts how the atoms share the space.", "Our own script averages the atoms' charges, and gives any maximum of the density on a bond between two like atoms of a non-metal or metalloid to those atoms.", "Electrons between the atoms, as in an electride, count as an atom's unless the density has a maximum there.", "The remaining notes are on the crystal's structure and ground state.", "r²SCAN can give a metal moments that are too large, or that the real one lacks, and can choose the wrong order."], "structure": {"cell": {"a": 3.753, "c": 3.681}, "sites": [["Co", "1a", 0, 0, 0], ["Ni", "2e", 0, 0.5, 0.5], ["Zn", "1c", 0.5, 0.5, 0], ["N", "1b", 0, 0, 0.5]], "relaxed_in": "r²SCAN", "starting_structure": "a calculated one from the Alexandria database"}, "values": {"mean_charges_e": {"Co": 0.46, "Ni": 0.29, "Zn": 0.27, "N": -1.3}, "mean_basin_volumes_Å3": {"Co": 10.5, "Ni": 10.7, "Zn": 12.3, "N": 7.7}}, "ground_state": {"method": "r²SCAN", "program": "our DFT code", "energy_above_hull_meV_per_atom": 0, "magnetic_order": "ferromagnetic"}, "run_times": {"this_property": ["Our DFT code, r²SCAN single point with Bader charges (5 atoms, 1,694 k-points, spin-polarised): 43 s on 4 vCPUs (AMD EPYC)."]}}